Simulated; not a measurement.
{"material": "amorphous Ge₃₀Sb₂₁S₄₉", "nominal_atomic_percent": {"Ge": 30.0, "S": 49.0, "Sb": 21.0}, "how_its_cells_were_made": "A learned potential (a NEP) cooled 6 melts of about 100 atoms (starting temperature 1200 K) at 0.7 K/ps, under 0.3 GPa, and another, PET-MAD, annealed them. VASP, in r²SCAN+rVV10 without spin, then relaxed each glass's atoms and volume at 0 K. The melts were cooled under a load, which was chosen to bring six trial glasses near their measured densities. So fast a quench leaves more disorder than a real glass has, and the composition may really crystallise or unmix.", "cell": "Number 4 of 6. One cell's values scatter about the glass's.", "atoms_in_the_cell": {"Ge": 31, "S": 51, "Sb": 22}, "structure": {"method": "A learned potential's quench, last relaxed in r²SCAN+rVV10 by our DFT code.", "cubic_cell_side_angstrom": 14.106, "positions_angstrom": {"Ge": [[12.35, 11.57, 5.25], [1.88, 11.0, 5.76], [2.74, 8.71, 3.34], [4.61, 6.95, 0.62], [11.32, 4.74, 9.51], [0.37, 12.16, 13.18], [7.94, 3.46, 9.63], [4.02, 4.71, 7.08], [8.12, 10.04, 8.15], [10.84, 3.88, 12.49], [1.47, 4.82, 3.41], [6.77, 0.04, 7.48], [11.79, 9.26, 3.2], [12.78, 5.98, 5.24], [1.88, 4.24, 5.87], [0.95, 6.32, 1.22], [8.82, 0.97, 12.34], [4.83, 2.73, 10.94], [12.57, 2.51, 6.52], [3.33, 3.96, 9.38], [4.94, 11.51, 8.72], [13.79, 13.2, 7.55], [4.11, 2.91, 1.31], [2.05, 10.75, 10.29], [1.03, 8.78, 6.7], [12.94, 10.65, 11.14], [11.35, 12.78, 2.29], [1.72, 12.77, 8.88], [5.42, 8.25, 5.82], [0.83, 5.51, 11.47], [13.04, 8.49, 5.28]], "S": [[0.57, 7.28, 12.87], [3.77, 9.64, 9.5], [10.89, 10.24, 10.46], [13.0, 10.42, 13.35], [1.75, 2.71, 2.34], [6.86, 0.76, 13.26], [2.0, 1.98, 6.14], [3.22, 12.37, 7.12], [6.18, 10.36, 7.01], [0.39, 12.8, 5.34], [0.28, 9.43, 9.97], [4.52, 6.95, 7.74], [4.67, 2.99, 3.72], [10.03, 13.12, 12.48], [5.5, 0.08, 5.41], [6.51, 5.75, 0.72], [2.37, 11.23, 12.45], [12.16, 4.94, 13.91], [7.92, 8.37, 9.57], [4.75, 7.99, 2.63], [6.56, 4.08, 11.4], [13.0, 6.27, 10.36], [6.69, 11.29, 12.36], [9.75, 5.4, 11.3], [2.99, 5.55, 0.34], [12.3, 11.6, 7.67], [11.95, 7.67, 1.56], [8.18, 11.98, 9.26], [9.73, 9.92, 6.61], [4.59, 8.28, 12.93], [9.0, 1.36, 10.19], [3.17, 2.75, 12.72], [1.22, 8.6, 1.78], [7.24, 9.27, 0.94], [12.57, 0.87, 8.1], [11.26, 13.52, 4.49], [10.3, 2.76, 3.88], [3.08, 10.89, 3.88], [2.36, 7.57, 5.21], [6.18, 2.25, 8.28], [13.22, 4.54, 3.51], [12.89, 11.08, 2.42], [10.54, 6.11, 5.56], [2.68, 5.94, 10.33], [4.38, 0.52, 1.24], [13.56, 12.82, 11.08], [9.58, 2.58, 13.72], [2.64, 0.42, 9.89], [7.49, 7.19, 6.01], [8.73, 0.69, 6.28], [12.09, 2.88, 10.91]], "Sb": [[12.19, 7.1, 12.66], [12.61, 1.82, 3.79], [5.61, 0.16, 11.23], [7.96, 7.34, 13.63], [0.81, 13.9, 0.98], [8.83, 11.98, 2.06], [13.82, 4.74, 7.41], [6.6, 3.84, 6.46], [9.63, 6.88, 1.91], [9.1, 9.4, 3.41], [5.19, 10.36, 14.06], [6.99, 6.43, 8.26], [12.26, 0.7, 0.86], [6.94, 1.72, 4.42], [9.85, 3.02, 6.32], [10.48, 12.63, 9.92], [1.19, 2.39, 9.3], [3.26, 0.27, 13.16], [0.5, 2.9, 12.09], [3.07, 1.17, 4.03], [8.89, 10.88, 13.52], [11.13, 7.97, 7.2]]}}, "density": {"method": "The volume that VASP's r²SCAN+rVV10 gave after the learned potential's quench.", "known_error": "It was about 4% under the measured density in 32 chalcogenide glasses and films.", "g_per_cm3": 3.88}, "thermal_conductivity": {"method": "Calculated by the harmonic theory of Allen and Feldman, in r²SCAN+rVV10 without spin, by our plane-wave PAW DFT code. That relaxed the cell's atoms again at its volume, to 0.003 eV/Å, and found its force constants by perturbation theory, at 300 eV and Γ. They were interpolated to 4×4×4 wavevectors. The long-ranged forces of the Born charges are left out in this cell, and the levels there are smeared by 0.05 eV. A mode's diffusivity sums its couplings to the others by the heat flux, and we gave that sum's delta function a Gaussian's standard deviation of 0.5 meV, which is four spacings of the lower half of the modes. The modes have Bose–Einstein statistics, and the structure is frozen at every temperature. Anharmonicity, the long free paths of sound waves, any electrons' heat and a film's interfaces are left out.", "known_error": "It usually reads low, and it failed its check on changes. For about 35 chalcogenide glasses and films at room temperature, it gave a median of about 0.75 of the measured value, and 0.6 to 1.15 for eight in ten. Most bulk selenides read about 0.7, as did Ge₂Sb₂Te₅, the best-measured film, while one laboratory's films and two Te-rich glasses mostly read high. It followed the changes among bulk Ge–Ga–Se glasses, but among like tellurides it did worse than assuming none. Other temperatures are unchecked, and many such glasses soften or crystallise below 600 K.", "at_300_k_w_per_m_k": 0.179, "along_x_y_and_z_at_300_k_w_per_m_k": [0.217, 0.168, 0.152], "by_temperature_w_per_m_k": {"100 K": 0.153, "150 K": 0.167, "200 K": 0.174, "250 K": 0.177, "300 K": 0.179, "400 K": 0.181, "500 K": 0.182, "600 K": 0.183}, "notes_on_the_results": {"cautions": ["Its response to a field was very uneven, or off by over 10% by the program's estimate, so it was run again without the field."]}}, "run_times": ["r²SCAN+rVV10 relaxation, perturbation theory with a field and Allen–Feldman sums in our DFT code (104 atoms): 771 s on 16 vCPUs (AMD EPYC).", "r²SCAN+rVV10 relaxation, perturbation theory and Allen–Feldman sums in our DFT code (104 atoms): 604 s on 16 vCPUs (AMD EPYC)."]}